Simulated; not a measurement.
{"formula": "Fr2Ga2As2O", "space_group": "C2/m", "property": "spin–orbit splittings at the band edges", "method": {"name": "r²SCAN with spin–orbit coupling", "program": "dft", "known_error": "In our tests on 11 semiconductors with no atom heavier than tellurium, r²SCAN's split-off energies were typically 5% under the measured ones (in Carrier and Wei, arXiv:cond-mat/0403409), while its gaps are usually too narrow, and its spin splittings have had only one test against measurement (Sakano et al., arXiv:1205.3005)."}, "notes": ["The bands, and so the gap, were made self-consistent with spin–orbit coupling, with no atom moved.", "The crystal has an inversion, which with time reversal keeps every level twofold, so no band's spins are split.", "Coordinates of k are in the reciprocal axes of the conventional cell.", "The remaining notes are on the crystal's structure and ground state.", "Nearly all the compounds of Fr from which the hull is built are copies of like elements' compounds, so a missing competing phase is likelier than usual.", "The gap in r²SCAN+rVV10 is typically 20 to 30% too narrow, by our tests."], "structure": {"cell": {"a": 12.348, "b": 4.112, "c": 8.678, "beta": 121.21}, "sites": [["Fr", "4i", 0.4325, 0, 0.6654], ["Ga", "4i", 0.167, 0, 0.0504], ["As", "4i", 0.207, 0, 0.7898], ["O", "2a", 0, 0, 0]], "relaxed_in": "r²SCAN+rVV10", "starting_structure": "a guess, made by putting other elements into another crystal's structure, with its cell estimated from like compounds, by learned potentials and a fit to DFT's volumes"}, "values": {"r²SCAN_gap_without_the_coupling_eV": 1.21, "r²SCAN_gap_with_the_coupling_eV": 1.14, "valence_top_at": "near k = (0.64, 0, −0.41)", "conduction_bottom_at": "near k = (0.92, 0, −0.32)", "valence_spin_splitting_meV": 0, "valence_spin_splitting_coefficient_α_eV_Å": 0, "conduction_spin_splitting_meV": 0, "conduction_spin_splitting_coefficient_α_eV_Å": 0}, "ground_state": {"method": "r²SCAN+rVV10", "program": "dft", "energy_above_hull_meV_per_atom": 0, "magnetic_order": "none"}, "notes_on_the_results": {"notes": ["Without the coupling, neither edge is a threefold level that lies clear of the other bands, so no split-off energy is given."]}, "run_times": {"this_property": ["r²SCAN single point, 2 runs (7 atoms): 6 s (60 k-points) and 12 s (200 k-points) on 4 vCPUs (AMD EPYC).", "r²SCAN single point with band energies, 3 runs (7 atoms, 60 k-points): from 7 s (bands at 17 k-points) to 13 s (bands at 110 k-points) on 4 vCPUs (AMD EPYC), summing to 29 s.", "r²SCAN+SOC single point with band energies (7 atoms, 60 k-points, with a search for the band edges over many further k-points): 2.1 min on 16 vCPUs (AMD EPYC).", "Together these used 36 vCPU-minutes."]}}